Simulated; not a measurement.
{"material": "amorphous Mg₄₅Ca₃₆Zr₁₉", "nominal_atomic_percent": {"Ca": 36.0, "Mg": 45.0, "Zr": 19.0}, "how_its_cells_were_made": "The learned potential PET-MAD-S 1.6 cooled 6 melts of about 100 atoms (starting temperature 1900 to 2000 K) at 20 to 22 K/ps, with its pressure corrected to DFT's, to 45% of their starting temperature, and then to 300 K in a few ps. VASP, in r²SCAN at one k-point, without spin, then relaxed each glass's atoms and volume at 0 K. So fast a quench leaves more disorder than a real glass has, and the composition may really crystallise or unmix.", "caution": "Some of these results are doubtful; see the notes after them.", "cell": "Number 3 of 6. One cell's values scatter about the glass's.", "atoms_in_the_cell": {"Ca": 36, "Mg": 45, "Zr": 19}, "structure": {"method": "A learned potential's quench, relaxed in r²SCAN by VASP.", "cubic_cell_side_angstrom": 14.383, "positions_angstrom": {"Ca": [[11.96, 3.03, 7.1], [6.97, 9.01, 7.6], [8.67, 1.22, 8.21], [6.73, 8.38, 11.06], [10.52, 3.16, 10.82], [5.74, 7.84, 0.39], [9.19, 10.23, 5.0], [12.96, 0.93, 13.09], [5.59, 3.47, 7.63], [8.94, 0.41, 13.48], [12.23, 11.97, 3.79], [6.74, 2.68, 11.14], [4.15, 6.3, 9.02], [1.49, 11.49, 7.49], [4.33, 0.12, 8.54], [12.5, 13.52, 7.39], [12.51, 9.47, 7.05], [4.08, 0.02, 12.32], [1.01, 4.15, 8.29], [8.48, 6.78, 2.97], [8.63, 12.04, 1.74], [8.56, 3.95, 5.77], [11.36, 3.58, 0.09], [6.4, 11.44, 12.89], [9.54, 14.36, 4.87], [9.32, 11.79, 8.59], [0.13, 8.04, 10.26], [10.46, 8.7, 10.07], [13.18, 11.7, 10.75], [11.46, 4.32, 3.66], [8.09, 2.39, 2.3], [12.05, 11.98, 0.06], [9.11, 8.83, 13.87], [8.28, 5.15, 13.6], [3.27, 8.54, 12.35], [8.36, 5.62, 9.17]], "Mg": [[0.99, 0.89, 6.77], [3.6, 3.09, 10.34], [5.6, 11.51, 9.57], [13.8, 8.81, 1.56], [5.14, 5.58, 12.23], [3.57, 9.39, 8.97], [2.54, 11.57, 10.92], [1.22, 14.12, 9.89], [3.26, 11.44, 14.0], [11.37, 6.22, 12.16], [9.73, 11.59, 11.97], [12.05, 5.9, 8.95], [5.87, 13.71, 0.84], [4.66, 11.22, 6.58], [1.04, 13.24, 13.31], [5.89, 2.07, 14.26], [7.37, 13.73, 10.62], [6.36, 1.2, 5.34], [13.59, 4.31, 11.23], [0.75, 11.38, 1.79], [14.15, 14.07, 1.76], [3.49, 3.56, 13.5], [12.2, 9.03, 13.06], [10.87, 9.46, 2.04], [13.35, 6.17, 6.16], [6.07, 9.35, 4.22], [0.59, 10.15, 13.34], [13.3, 1.53, 9.72], [5.38, 4.58, 1.22], [1.99, 5.42, 11.68], [11.19, 0.57, 1.87], [1.33, 2.06, 11.88], [4.45, 6.89, 3.19], [1.3, 7.72, 7.15], [0.84, 12.86, 4.58], [6.9, 12.99, 6.78], [6.31, 6.47, 5.82], [14.34, 7.03, 13.56], [10.13, 6.99, 6.44], [12.98, 1.04, 4.48], [3.78, 8.39, 5.91], [10.73, 14.17, 10.59], [0.33, 9.7, 4.48], [12.18, 7.72, 3.94], [5.61, 4.1, 4.1]], "Zr": [[5.28, 10.79, 1.73], [3.13, 5.36, 5.71], [2.53, 4.07, 2.65], [11.58, 6.71, 0.83], [1.68, 1.29, 3.62], [3.75, 13.93, 5.21], [3.19, 10.83, 3.94], [4.57, 1.38, 2.77], [1.55, 6.94, 4.04], [0.44, 3.92, 4.75], [3.24, 2.68, 5.5], [14.05, 2.75, 2.01], [3.18, 13.21, 2.17], [2.65, 8.99, 1.59], [0.45, 4.11, 14.14], [14.13, 5.84, 2.17], [5.79, 12.62, 3.82], [2.6, 6.24, 0.58], [2.15, 1.42, 0.67]]}}, "density": {"method": "The volume that VASP's r²SCAN gave after the learned potential's quench.", "known_error": "Against 31 measured amorphous metals it was 3% high on average, and its root-mean-square error in a change was 9%.", "g_per_cm3": 2.38}, "resistivity": {"method": "Calculated by the Kubo–Greenwood formula, in r²SCAN without spin, by our plane-wave PAW DFT code, at 500 eV on a shifted 3×3×3 mesh. The formula's delta function is broadened to a half-width of 0.1 eV at 1/e of its height. The conductivity is averaged over the axes. The structure is VASP's relaxed one, with no thermal motion, so the temperature enters only by the Fermi function. Spin–orbit coupling, localisation beyond the cell, and a real sample's impurities, voids and surfaces are left out.", "known_error": "It narrowly missed our bar on 93 measured amorphous metals with under 40% of Mn, Fe and Co. It was about 10% low on average, and the root-mean-square error of the logarithm was 26% (32% among films), against 53% for one constant. By a split made afterwards, the 71 that are based on transition metals give 21% against 28%, with 83% of clearly different pairs in the right order, where our bar is 85%. All ten that measure over 300 µΩ cm came out at 0.4 to 0.7 of that. Only one of the 93 held nitrogen, and none was a boride or phosphide of an early transition metal.", "cautions": ["Some of these results are doubtful; see the notes after them."], "at_300_k_microohm_cm": 130.0, "at_other_broadenings_microohm_cm": {"0.05 eV": 125.0, "0.2 eV": 127.0, "0.4 eV": 134.0}, "notes_on_the_results": {"cautions": ["In this cell, the program found no broadening at which the conductivity is level at 300 K.", "Among the checked alloys that were calculated at 100 to 200 µΩ cm, one constant did as well as this method (22%), so a small difference from another such alloy may not be real."]}}, "density_of_states": {"method": "Our sums over the same levels, in r²SCAN without spin, by our plane-wave PAW DFT code, each broadened by exp(−x²/s²) with s = 0.15 eV, and counting both spins.", "known_error": "It wasn't checked against measurements. A measured Sommerfeld coefficient is larger than the bare one, by the electrons' coupling to vibrations and spins.", "at_the_fermi_level_per_ev_and_atom": 0.8}, "notes_on_the_results": {"caution": ["Some or all of this alloy's cells have partly unmixed, into domains about as wide as a cell. So the values can depend on the cell's size, and needn't be a uniform glass's."]}, "run_times": ["r²SCAN ground state and Kubo–Greenwood sums in our DFT code (100 atoms): 386 s on 16 vCPUs (AMD EPYC)."]}